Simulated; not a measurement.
{"formula": "LaGaOS2", "space_group": "Pbcm", "property": "point defect", "of": {"defect": "F on O's site"}, "method": {"name": "HSE06 supercell at one k-point, with the atoms held where r²SCAN left them after a search in PBEsol, and corrected for its size", "program": "VASP 6.6.1, with our DFT code for the band gap and the permittivities, and pydefect 0.10.1 for the correction"}, "notes": ["Charges from +1 to −1 were calculated, in a supercell of 80 atoms whose images lie 11.6 Å apart. There, at one mean-value k-point, away from Γ, VASP relaxed eleven defect structures with PBEsol, and then, with r²SCAN, the best at each charge that the defect held. A relaxation stops, often at its first step in the second functional, once it is predicted to gain under 4 meV more in the first or 8 meV in the second, and that gain is counted. One that runs out of steps may have up to 50 meV left. The size correction (after Kumagai and Oba) uses a static permittivity of 16 to 33 by axis.", "Only the nearest neighbours are listed, so longer bonds may be left out.", "The remaining notes are on the crystal's structure and ground state.", "A real form can lie above another if it is made at high pressure or temperature. DFT can also misrank two forms, as r²SCAN puts rutile above anatase, and hcp Co above bcc.", "The gap in r²SCAN is typically 20 to 30% too narrow, by our tests."], "caution": "Some of these results are doubtful; see the notes after them.", "values": {"host_band_gap_eV": 3.04, "stable_charges": [1, -1], "transition_levels": [{"charges": "+1/-1", "above_valence_band_eV": 2.38, "below_conduction_band_eV": 0.66}]}, "structure": {"cell": {"a": 5.791, "b": 11.51, "c": 5.574}, "sites": [["La", "4d", 0.1501, 0.1075, 0.25], ["Ga", "4d", 0.4815, 0.8351, 0.25], ["O", "4c", 0.3758, 0.25, 0], ["S", "4d", 0.0999, 0.8452, 0.25], ["S", "4d", 0.3427, 0.5096, 0.25]], "relaxed_in": "r²SCAN", "starting_structure": "a calculated one from the Materials Project"}, "ground_state": {"method": "r²SCAN", "program": "our DFT code", "energy_above_hull_meV_per_atom": 13, "magnetic_order": "none"}, "notes_on_the_results": {"notes": ["VASP then ran HSE06 on three of the defect's structures and on the perfect cell, with the atoms held. Those are the states that were stable in r²SCAN or might become so, and the hybrid hasn't tested any other charge. The valence-band top is the perfect cell's highest level, moved by r²SCAN's step from its k-point to the true top, and the gap of 3.0 eV is HSE06's by our DFT code.", "As the Fermi level rises through the gap, the defect's charge goes from +1 to −1. (+1/−1) lies 2.38 eV above the valence-band top and 0.66 eV below the conduction-band bottom. It takes more than one electron at once (negative U), and there the charge 0 lies 0.63 eV higher by a hydrogen-like estimate.", "Counting from the valence-band top, the study from r²SCAN's energies, in the same gap, has (+1/−1) at 2.33 eV.", "At a charge of +1, it has 2 Ga at 2.11 to 2.26 Å and 2 La at 2.61 Å, where O had 2 Ga at 1.89 Å and 2 La at 2.52 Å. At a charge of −1, it has 2 La at 2.32 Å, 2 Ga at 2.34 Å and 2 S at 2.67 Å, where O had 2 Ga at 1.89 Å and 2 La at 2.52 Å, and lies 1.0 Å off the site.", "Much of the conduction-band bottom lies on La, whose 4f levels r²SCAN misplaces, so the defect's levels are less sure than usual.", "HSE06 often makes so wide a gap too narrow, by a few tenths of an eV or, in the widest, by over 2 eV, so levels may lie further from one edge or both than is given, and one just inside the true gap may be missed.", "The remaining notes are on the crystal's structure and ground state.", "The crystal lies 13 meV per atom above another structure of this formula, one built by analogy with a form of LaGaOSe₂, in space group Pca2_1."], "on_the_method": {"known_error": "Twenty donors' levels were 0.13 eV from measured ones on average, but the eight deeper than 0.1 eV were 0.3 off and the worst 1.2."}}, "run_times": {"this_property": ["Our DFT code, r²SCAN single point (20 atoms, 24 k-points): 19 s on 4 vCPUs (Intel Xeon).", "Our DFT code, HSE06 single point with band energies (20 atoms, 24 k-points, bands at 3 k-points): 2.1 min on 16 vCPUs (AMD EPYC).", "Our DFT code, r²SCAN single point with band energies (20 atoms, 64 k-points, bands at 4 k-points): 35 s on 4 vCPUs (Intel Xeon).", "Our DFT code, r²SCAN DFPT Γ-point phonons, permittivity and Born charges with their ground state (20 atoms, 48 k-points, further k-points of its own for the field's response): 75 s on 16 vCPUs (AMD EPYC).", "pydefect, finite-size charge corrections, 15 runs: 2 to 3 s each on 4 vCPUs, summing to 34 s.", "Its runs, timed or not, include those on the perfect crystal, and the semilocal search for the defect's structures."]}}